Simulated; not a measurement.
{"material": "amorphous Ta₂O₅", "defect": "interstitial Co", "method": "These results are calculated by density functional theory, in the hybrid HSE06 unless a key names another functional. The film is modelled by 6 periodic cells, with no surface, which were chosen from 8 for a low energy and a wide gap. First the learned potential PET-MAD-S 1.6 quenched them from the melt at about 70 K/ps, with springs to keep hot anions from pairing. r²SCAN then aged each by keeping whichever of over 100 local disturbances lowered it, and r²SCAN+rVV10 relaxed it to zero stress. Plain r²SCAN then relaxed its atoms once more. Each site is a random hollow of a cell. The film only relaxes about the defect, and isn't melted or annealed with it, so an impurity that was there during growth may be bonded otherwise. The search can move the defect by a bond or more, and to another place at each charge. Our plane-wave PAW DFT code relaxed each charge at fixed volume and spin, first in r²SCAN (500 eV) from distorted starts and from the neighbouring charges' structures, and then in HSE06 (450 eV) from the best of those, and at some sites also from the bond that two holes make in the cell with nothing added, at Γ. Spin–orbit coupling and zero-point motion are left out. Charged cells have Kumagai and Oba's correction, and vertical levels that of Gake et al., both in our own code, with the film's dielectric constants from perturbation theory in r²SCAN, at Γ in one to three of its cells. A carrier that is trapped away from the defect gets a point charge of its own, even in a neutral cell. Where such a neutral has one pair and no spin, the defect's point charge is shifted by the dipole of the ions' moves. With a distant carrier the correction is rough, and can be off by more than the error stated below.", "known_error": "In our tests, mostly on vacancies, H and main-group guests in oxides and nitrides, a site's thermodynamic level in HSE06 moved by 0.05 eV in VASP at the same structures (root mean square), by 0.2 in a cell four times as large, and by 0.2 with 60% more starts, which moved a mean of six sites by 0.1. Most hardly moved, and a few by 1 eV or more. Those starts moved HSE06's vertical levels by 0.4 eV, and formation energies in both HSE06 and r²SCAN by 0.2, apart from two sites in Si₃N₄. Where we compared them, HSE06's gaps of such cells lay from about 1.5 eV under measured ones (SiO₂ and AlN) to about 1 over (Nb₂O₅), so whether a level near an edge is in a real film's gap isn't settled.", "check_against_measurements": "In HSE06, eleven vertical levels in amorphous oxides were 0.9 eV from measured absorption, photoemission and detrapping energies (root mean square), which misses our bar of 0.6, though an absorption also has the attraction that these leave out. The error in a change was 1.2 eV, against 2.1 for predicting none. HSE06's thermodynamic levels in two silicate glasses failed against redox potentials in melts: under 80% of pairs were in order, and changes were worse than predicting none. A melt compensates each charge and these cells don't, and the errors follow the defect's charge, by about 1 eV for each unit.", "definitions": "A level is the Fermi level at which two relaxed charges are equal in energy, whatever barrier lies between them. A vertical level keeps the atoms of its first charge, and has no attraction between electron and hole. Each method's edges are its own highest filled and lowest empty levels of the same cell with nothing added. They can be tail states, and they and the film's own traps can lie on the miscoordinated atoms that a fast quench leaves. U is the level at which a charge gains an electron less that at which it loses one. It is given only at sites where every carrier is on or beside the defect, and the spin on the Co changes in both steps with no bond between anions made or broken, so its mean needn't be the difference of the mean levels. A carrier counts as spread if under about half of it lies in a sphere of 15 atoms' volume. So small a cell can't hold a shallow, hydrogen-like state. A state with no unpaired electron is spin-restricted. Each method has its own state of each charge, which is the lowest that it found before any correction, except that one with a spread carrier has to be 0.7 eV lower to count, and one with a carrier trapped elsewhere 0.5 eV. Charges that weren't tried can be lower, as the film itself can trap further carriers. A bond is any contact within 0.45 Å of the covalent radii's sum that no third atom bridges at over 80°. But two cations, or two anions, that have two N or O neighbours in common count as bonded only if they share a filled orbital near the gap. Formation energies have the Fermi level at the method's own valence edge, and exchange atoms with fcc Co. They leave out what the glass itself gained, where undoing the defect shows a gain. If the Co held all the change, its formal valence would be the charge. An atom's spin or share is that in its Voronoi cell. Where a state lists contacts between the film's cations, two that have an N or O neighbour in common appear only if they share a filled orbital near the gap. A real bond can be missing from that list.", "charges_tried": ["+4", "+3", "+2", "+1", "0"], "site": "4 of 6", "place_angstrom": [2.92, 3.64, 6.97], "the_host_cells_atoms_by_number_of_bonds_in_r2scan": {"O": {"2": 60, "3": 15}, "Ta": {"4": 1, "5": 14, "6": 14, "7": 1}}, "structure_before_relaxing_made_from_the_r2scan_host": {"lattice_angstrom": [[11.385, -0.149, 0.019], [-0.15, 11.592, -0.033], [0.018, -0.032, 11.585]], "positions_angstrom": {"O1": [10.08, 2.67, 7.03], "O2": [6.6, 0.81, 3.03], "O3": [1.36, 6.99, 7.25], "O4": [3.78, 0.42, 7.86], "O5": [0.48, 7.33, 9.8], "O6": [8.26, 4.22, 11.68], "O7": [0.49, 2.14, 9.58], "O8": [6.89, 9.37, 9.47], "O9": [7.6, 3.61, 7.08], "O10": [2.51, 10.36, 0.51], "O11": [4.69, 9.65, 7.81], "O12": [7.02, 8.35, 1.96], "O13": [11.04, 9.82, 5.12], "O14": [7.84, -1.3, 3.63], "O15": [6.18, 9.3, 5.57], "O16": [6.3, 3.47, 1.63], "O17": [4.39, 12.11, 4.33], "O18": [3.3, 6.65, 11.03], "O19": [7.62, 5.57, 5.23], "O20": [2.9, 8.93, 9.8], "O21": [3.16, 3.26, 3.51], "O22": [10.96, 4.2, 2.57], "O23": [5.86, 11.61, 6.14], "O24": [5.0, 9.76, 3.15], "O25": [5.49, 5.91, 6.39], "O26": [0.71, 3.21, 4.6], "O27": [2.99, 5.38, 8.45], "O28": [10.39, 6.23, 0.28], "O29": [1.05, 8.03, 0.74], "O30": [7.23, 1.32, 10.94], "O31": [9.91, 0.61, 10.91], "O32": [1.83, 5.92, 3.08], "O33": [3.13, 7.97, 2.15], "O34": [2.7, 1.44, 5.53], "O35": [10.83, 11.57, 8.2], "O36": [8.93, 3.02, 9.53], "O37": [5.44, 6.15, 1.56], "O38": [9.92, 4.56, 5.12], "O39": [10.57, 9.06, 7.38], "O40": [4.81, 8.71, 12.05], "O41": [4.74, -0.13, -0.85], "O42": [8.76, 2.34, 4.22], "O43": [1.4, 4.73, 10.34], "O44": [5.26, 4.44, 10.68], "O45": [5.44, 7.28, 4.06], "O46": [7.19, 8.03, 7.38], "O47": [10.53, 6.99, 5.65], "O48": [8.61, 5.39, 2.57], "O49": [8.7, 2.24, 1.59], "O50": [7.46, 10.57, 0.38], "O51": [10.63, 3.26, 0.09], "O52": [1.69, 3.47, 1.33], "O53": [5.51, 6.9, 9.08], "O54": [4.97, 2.94, 6.67], "O55": [10.93, 4.89, 8.23], "O56": [8.29, 5.77, 8.56], "O57": [1.56, 8.15, 4.63], "O58": [6.59, 11.63, 8.61], "O59": [1.82, 9.71, 7.11], "O60": [1.99, 11.42, 9.68], "O61": [3.05, 2.33, 10.8], "O62": [9.18, 7.98, 10.01], "O63": [1.12, 0.97, 0.16], "O64": [9.67, 8.7, 1.1], "O65": [7.14, 6.5, 11.04], "O66": [0.72, 9.73, 2.76], "O67": [3.63, 1.03, 1.75], "O68": [6.24, 3.42, 4.28], "O69": [1.26, 0.86, 3.19], "O70": [10.63, 0.6, 5.22], "O71": [8.32, 10.63, 6.8], "O72": [10.82, 6.96, 3.08], "O73": [11.19, 9.85, 10.6], "O74": [8.25, 7.74, 4.51], "O75": [9.77, 11.05, 2.4], "Ta76": [10.14, 10.75, 6.67], "Ta77": [4.39, 1.2, 6.33], "Ta78": [9.17, 4.08, 8.09], "Ta79": [6.02, 10.81, 4.24], "Ta80": [3.07, 0.58, 0.01], "Ta81": [1.41, 4.15, 3.03], "Ta82": [7.3, 2.46, 2.95], "Ta83": [11.18, 10.98, 3.55], "Ta84": [1.27, 3.03, 11.06], "Ta85": [6.26, 4.25, 5.96], "Ta86": [4.24, 5.78, 9.75], "Ta87": [8.92, 2.14, 11.29], "Ta88": [6.42, 4.98, 0.48], "Ta89": [9.8, 4.78, 1.17], "Ta90": [3.02, 1.44, 3.56], "Ta91": [6.43, 11.18, 10.41], "Ta92": [1.08, 5.91, 8.8], "Ta93": [5.16, 7.96, 2.25], "Ta94": [10.33, 2.7, 5.2], "Ta95": [8.29, 9.75, 1.81], "Ta96": [1.19, 7.81, 2.8], "Ta97": [0.49, 8.29, 6.22], "Ta98": [10.72, 8.1, 11.14], "Ta99": [2.96, 10.22, 8.42], "Ta100": [6.54, 9.98, 7.49], "Ta101": [7.51, 7.32, 9.38], "Ta102": [2.94, 8.55, 11.71], "Ta103": [0.22, 0.26, 10.04], "Ta104": [6.63, 7.31, 5.51], "Ta105": [9.4, 6.22, 4.26], "Co106": [2.92, 3.64, 6.97]}}, "gap_in_hse06_ev": 5.05, "gap_in_r2scan_ev": 3.94, "levels": [{"charges": "+4/+3", "above_valence_edge_in_hse06_ev": 1.24, "below_conduction_edge_in_hse06_ev": 3.81, "above_valence_edge_in_r2scan_ev": 0.46, "notes_on_hse06": ["Here a carrier lies mainly on the film's atoms beyond the defect's first neighbours at charge +4, in a trap that the film has anyway or that the defect made."]}, {"charges": "+3/+2", "above_valence_edge_in_hse06_ev": 1.62, "below_conduction_edge_in_hse06_ev": 3.44, "above_valence_edge_in_r2scan_ev": 1.36}, {"charges": "+2/+1", "above_valence_edge_in_hse06_ev": 4.26, "below_conduction_edge_in_hse06_ev": 0.79, "above_valence_edge_in_r2scan_ev": 3.14}, {"charges": "+1/0", "above_valence_edge_in_hse06_ev": 4.68, "below_conduction_edge_in_hse06_ev": 0.37, "above_valence_edge_in_r2scan_ev": 3.82, "notes_on_hse06": ["Here a carrier lies mainly on the film's atoms beyond the defect's first neighbours at charge 0, in a trap that the film has anyway or that the defect made."]}], "vertical_levels": [{"from_charge": "+3", "to_charge": "+2", "above_valence_edge_in_hse06_ev": 2.72, "below_conduction_edge_in_hse06_ev": 2.33}, {"from_charge": "+2", "to_charge": "+3", "above_valence_edge_in_hse06_ev": 0.44, "below_conduction_edge_in_hse06_ev": 4.62}, {"from_charge": "+1", "to_charge": "+2", "above_valence_edge_in_hse06_ev": 2.9, "below_conduction_edge_in_hse06_ev": 2.15}], "u_by_charge_in_hse06_ev": {"+2": 2.65}, "states_in_hse06": [{"charge": "+4", "unpaired_electrons": 3, "carriers": "some trapped elsewhere in the film", "lowest_of_the_charges_tried_at_fermi_levels": "below 1.24 eV", "formation_energy_in_r2scan_ev": -7.05, "correction_included_in_hse06_ev": 1.27, "bonds_of_the_added_Co": "O at 1.86, O at 1.97, O at 2.01, O at 2.03 Å", "new_bonds_between_anions": ["O47–O72 at 1.45 Å"], "atoms_with_most_spin": [{"atom": "Co106", "spin": 2.74}], "trapped_pairs": [{"what": "two holes, in a new bond", "mainly_on": [{"atom": "O47", "from_the_added_atom_angstrom": 9.0, "bonds": "O at 1.45, Ta at 2.09, Ta at 2.25 Å"}, {"atom": "O72", "from_the_added_atom_angstrom": 8.5, "bonds": "O at 1.45, Ta at 2.00, Ta at 2.21 Å"}]}], "other_minima": [{"uncorrected_energy_over_this_in_hse06_ev": 0.71, "unpaired_electrons": 3, "carriers": "on or beside the defect"}, {"uncorrected_energy_over_this_in_hse06_ev": 0.78, "unpaired_electrons": 5, "carriers": "on or beside the defect"}], "unpaired_electrons_tried_in_either_method": [1, 3, 5], "starts": {"HSE06": 3, "r²SCAN": 39}, "largest_force_ev_per_angstrom": 0.028, "relaxed_positions_of_atoms_that_moved_over_0.15_angstrom": {"O1": [9.83, 2.67, 7.01], "O2": [5.86, 1.37, 3.36], "O3": [0.55, 6.58, 6.9], "O4": [2.82, 0.14, 7.16], "O9": [7.31, 3.66, 7.11], "O10": [2.62, 10.26, 0.52], "O11": [4.72, 10.27, 7.75], "O12": [7.33, 8.58, 2.27], "O13": [11.67, 10.07, 5.29], "O14": [7.73, -0.63, 3.43], "O15": [6.23, 9.46, 5.5], "O16": [6.14, 3.69, 1.74], "O17": [4.02, 11.81, 4.69], "O18": [3.5, 6.58, 10.96], "O19": [5.56, 5.97, 6.25], "O20": [3.11, 8.97, 9.79], "O22": [10.85, 4.61, 2.69], "O23": [6.1, 11.77, 6.18], "O24": [5.08, 9.96, 3.04], "O25": [4.77, 4.3, 8.19], "O26": [0.47, 3.13, 4.41], "O27": [2.73, 6.17, 8.27], "O29": [1.22, 7.94, 0.75], "O30": [7.09, 1.31, 11.04], "O33": [3.38, 7.99, 2.15], "O34": [4.49, 2.62, 6.01], "O35": [10.9, 11.32, 8.26], "O36": [8.66, 2.98, 9.58], "O37": [5.66, 6.36, 1.6], "O39": [10.44, 8.86, 6.96], "O40": [4.97, 8.75, 12.01], "O43": [1.53, 4.62, 10.06], "O45": [5.39, 7.5, 4.03], "O46": [7.17, 8.18, 7.32], "O47": [10.47, 7.63, 4.58], "O48": [8.47, 5.27, 2.53], "O49": [8.43, 2.32, 1.66], "O52": [1.47, 3.46, 1.29], "O53": [5.52, 7.01, 8.92], "O54": [4.91, 1.5, 8.44], "O55": [10.69, 4.73, 8.53], "O57": [1.76, 7.99, 4.62], "O58": [7.0, 11.63, 8.71], "O59": [1.88, 9.07, 7.3], "O66": [0.99, 9.66, 2.8], "O67": [3.81, 1.07, 1.54], "O68": [6.39, 3.87, 4.55], "O69": [1.8, 0.78, 3.38], "O72": [10.96, 7.09, 3.33], "O74": [8.02, 6.73, 4.84], "O75": [10.06, 11.0, 2.62], "Ta77": [4.51, 0.89, 6.81], "Ta78": [8.98, 4.02, 8.15], "Ta79": [5.95, 11.01, 4.27], "Ta80": [3.07, 0.33, -0.1], "Ta82": [7.05, 2.8, 3.12], "Ta83": [11.63, 10.97, 3.6], "Ta85": [5.7, 4.08, 6.38], "Ta86": [4.24, 5.84, 9.33], "Ta87": [8.73, 2.15, 11.38], "Ta90": [3.59, 1.41, 3.34], "Ta92": [0.86, 5.94, 8.73], "Ta93": [5.46, 8.18, 2.21], "Ta94": [10.19, 2.51, 5.21], "Ta95": [8.48, 10.02, 1.87], "Ta96": [1.63, 7.78, 2.72], "Ta97": [0.64, 8.25, 6.12], "Ta100": [6.72, 10.13, 7.47], "Ta102": [3.14, 8.35, 11.58], "Ta103": [0.12, 0.24, 10.14], "Ta104": [6.47, 7.44, 5.53], "Ta105": [9.53, 5.86, 3.99], "Co106": [4.64, 2.89, 9.64]}}, {"charge": "+3", "unpaired_electrons": 4, "carriers": "on or beside the defect", "lowest_of_the_charges_tried_at_fermi_levels": "above 1.24 eV and below 1.62 eV", "formation_energy_in_r2scan_ev": -6.6, "correction_included_in_hse06_ev": 0.86, "bonds_of_the_added_Co": "O at 1.76, O at 1.84, O at 1.91, O at 2.04 Å", "atoms_with_most_spin": [{"atom": "Co106", "spin": 3.15}, {"atom": "O54", "spin": 0.31, "from_the_added_atom_angstrom": 1.8, "bonds": "Co at 1.76, Ta at 1.89 Å"}, {"atom": "O61", "spin": 0.2, "from_the_added_atom_angstrom": 1.8, "bonds": "Co at 1.84, Ta at 2.05, Ta at 2.20 Å"}, {"atom": "O25", "spin": 0.16, "from_the_added_atom_angstrom": 1.9, "bonds": "Co at 1.91, Ta at 2.00, Ta at 2.19 Å"}], "other_minima": [{"uncorrected_energy_over_this_in_hse06_ev": 0.71, "unpaired_electrons": 4, "carriers": "some trapped elsewhere in the film"}], "unpaired_electrons_tried_in_either_method": [0, 2, 4], "starts": {"HSE06": 2, "r²SCAN": 32}, "largest_force_ev_per_angstrom": 0.023, "relaxed_positions_of_atoms_that_moved_over_0.15_angstrom": {"O1": [9.89, 2.81, 6.99], "O2": [5.83, 1.26, 3.39], "O3": [0.6, 6.55, 6.99], "O4": [2.83, 0.19, 7.26], "O6": [8.25, 4.2, 11.83], "O9": [7.31, 3.64, 7.22], "O11": [4.71, 10.32, 7.76], "O12": [7.15, 8.56, 2.27], "O13": [11.49, 10.02, 5.27], "O14": [7.66, -0.71, 3.46], "O16": [6.24, 3.71, 1.87], "O17": [3.98, 11.8, 4.8], "O18": [3.49, 6.55, 11.04], "O19": [5.5, 5.89, 6.34], "O20": [3.09, 8.93, 9.81], "O21": [3.18, 3.03, 3.59], "O23": [6.1, 11.74, 6.19], "O24": [4.95, 9.92, 3.11], "O25": [4.71, 4.22, 8.34], "O27": [2.78, 6.18, 8.33], "O32": [1.94, 5.74, 3.04], "O34": [4.46, 2.59, 6.18], "O36": [8.67, 3.0, 9.63], "O37": [5.64, 6.33, 1.61], "O43": [1.6, 4.65, 10.12], "O45": [5.19, 7.44, 4.1], "O47": [10.28, 7.53, 5.19], "O49": [8.33, 2.09, 1.7], "O54": [5.0, 1.54, 8.54], "O55": [10.7, 4.76, 8.67], "O57": [1.55, 7.94, 4.6], "O58": [7.04, 11.6, 8.67], "O59": [1.94, 9.07, 7.21], "O61": [3.13, 2.32, 10.64], "O66": [0.84, 9.59, 2.79], "O67": [3.81, 1.01, 1.51], "O68": [6.38, 3.74, 4.64], "O69": [1.73, 0.69, 3.35], "O71": [8.42, 10.53, 6.67], "O72": [10.95, 6.75, 2.83], "O74": [7.84, 6.77, 4.75], "O75": [9.93, 10.93, 2.63], "Ta77": [4.51, 0.83, 6.86], "Ta78": [9.01, 4.04, 8.22], "Ta79": [5.89, 10.95, 4.31], "Ta80": [3.05, 0.32, -0.11], "Ta81": [1.48, 3.98, 3.02], "Ta82": [7.07, 2.66, 3.17], "Ta83": [11.51, 10.9, 3.58], "Ta85": [5.73, 4.01, 6.41], "Ta86": [4.22, 5.82, 9.43], "Ta87": [8.8, 2.16, 11.45], "Ta90": [3.53, 1.27, 3.33], "Ta92": [0.89, 5.97, 8.79], "Ta93": [5.25, 8.12, 2.26], "Ta95": [8.36, 9.93, 1.86], "Ta96": [1.35, 7.63, 2.75], "Ta99": [2.87, 10.13, 8.35], "Ta100": [6.72, 10.09, 7.48], "Ta102": [3.04, 8.32, 11.64], "Ta104": [6.34, 7.4, 5.56], "Ta105": [9.58, 6.15, 4.1], "Co106": [4.59, 2.84, 9.66]}}, {"charge": "+2", "unpaired_electrons": 3, "carriers": "on or beside the defect", "lowest_of_the_charges_tried_at_fermi_levels": "above 1.62 eV and below 4.26 eV", "formation_energy_in_r2scan_ev": -5.23, "correction_included_in_hse06_ev": 0.46, "bonds_of_the_added_Co": "O at 1.87, O at 1.97, O at 2.01, O at 2.05 Å", "atoms_with_most_spin": [{"atom": "Co106", "spin": 2.74}], "unpaired_electrons_tried_in_either_method": [1, 3], "starts": {"HSE06": 1, "r²SCAN": 21}, "largest_force_ev_per_angstrom": 0.018, "relaxed_positions_of_atoms_that_moved_over_0.15_angstrom": {"O1": [9.9, 2.79, 7.0], "O2": [5.79, 1.29, 3.38], "O3": [0.63, 6.54, 7.0], "O4": [2.8, 0.16, 7.23], "O9": [7.35, 3.61, 7.17], "O11": [4.7, 10.25, 7.75], "O12": [7.13, 8.58, 2.27], "O13": [11.45, 10.0, 5.26], "O14": [7.62, -0.66, 3.42], "O16": [6.23, 3.73, 1.87], "O17": [3.95, 11.79, 4.75], "O18": [3.46, 6.54, 11.01], "O19": [5.54, 5.9, 6.3], "O20": [3.07, 8.93, 9.8], "O21": [3.14, 3.06, 3.59], "O23": [6.08, 11.74, 6.18], "O24": [4.93, 9.94, 3.09], "O25": [4.85, 4.26, 8.31], "O27": [2.78, 6.08, 8.35], "O28": [10.41, 6.23, 0.12], "O32": [1.91, 5.76, 3.05], "O34": [4.47, 2.61, 6.14], "O36": [8.67, 2.99, 9.62], "O37": [5.64, 6.36, 1.65], "O43": [1.55, 4.64, 10.17], "O44": [5.22, 4.5, 10.84], "O45": [5.17, 7.47, 4.1], "O47": [10.27, 7.45, 5.22], "O49": [8.3, 2.1, 1.69], "O54": [4.97, 1.45, 8.51], "O55": [10.69, 4.77, 8.65], "O57": [1.54, 7.95, 4.6], "O58": [7.05, 11.59, 8.64], "O59": [1.92, 9.06, 7.21], "O66": [0.84, 9.62, 2.78], "O67": [3.78, 1.0, 1.52], "O68": [6.38, 3.76, 4.63], "O69": [1.69, 0.72, 3.36], "O71": [8.42, 10.53, 6.65], "O72": [10.93, 6.82, 2.84], "O74": [7.85, 6.8, 4.68], "O75": [9.91, 10.93, 2.63], "Ta77": [4.5, 0.86, 6.88], "Ta78": [9.0, 4.04, 8.22], "Ta79": [5.86, 10.98, 4.29], "Ta80": [3.04, 0.3, -0.12], "Ta82": [7.04, 2.69, 3.19], "Ta83": [11.49, 10.92, 3.59], "Ta85": [5.73, 4.02, 6.45], "Ta86": [4.26, 5.78, 9.43], "Ta87": [8.79, 2.16, 11.46], "Ta88": [6.44, 5.13, 0.54], "Ta90": [3.5, 1.29, 3.33], "Ta92": [0.9, 5.95, 8.81], "Ta93": [5.21, 8.14, 2.26], "Ta95": [8.33, 9.95, 1.84], "Ta96": [1.34, 7.67, 2.75], "Ta99": [2.86, 10.14, 8.32], "Ta100": [6.7, 10.08, 7.47], "Ta102": [3.03, 8.31, 11.61], "Ta104": [6.36, 7.41, 5.52], "Ta105": [9.57, 6.12, 4.06], "Co106": [4.74, 2.85, 9.73]}}, {"charge": "+1", "unpaired_electrons": 2, "carriers": "on or beside the defect", "lowest_of_the_charges_tried_at_fermi_levels": "above 4.26 eV and below 4.68 eV", "formation_energy_in_r2scan_ev": -2.1, "correction_included_in_hse06_ev": 0.15, "bonds_of_the_added_Co": "O at 1.98, O at 2.01, O at 2.01, O at 2.07, Ta at 2.58 Å", "atoms_with_most_spin": [{"atom": "Co106", "spin": 2.13}, {"atom": "Ta86", "spin": -0.16, "from_the_added_atom_angstrom": 2.6, "bonds": "O at 1.84, O at 1.87, O at 1.94, O at 2.03, O at 2.08, Co at 2.58 Å"}], "unpaired_electrons_tried_in_either_method": [0, 2, 4], "starts": {"HSE06": 1, "r²SCAN": 21}, "largest_force_ev_per_angstrom": 0.026, "relaxed_positions_of_atoms_that_moved_over_0.15_angstrom": {"O2": [5.75, 1.33, 3.38], "O3": [0.77, 6.55, 7.02], "O4": [2.79, 0.2, 7.19], "O5": [0.53, 7.49, 9.7], "O11": [4.69, 10.29, 7.73], "O12": [7.13, 8.63, 2.26], "O13": [11.4, 9.95, 5.22], "O14": [7.6, -0.6, 3.38], "O15": [6.2, 9.47, 5.49], "O16": [6.3, 3.74, 1.87], "O17": [3.93, 11.82, 4.74], "O19": [5.66, 5.93, 6.2], "O20": [3.08, 8.98, 9.77], "O21": [3.11, 3.13, 3.62], "O22": [10.91, 4.45, 2.65], "O23": [6.07, 11.78, 6.17], "O24": [4.92, 9.98, 3.08], "O25": [5.08, 4.31, 8.22], "O26": [0.54, 3.2, 4.56], "O27": [2.79, 5.82, 8.41], "O28": [10.44, 6.25, 0.06], "O34": [4.56, 2.65, 6.08], "O36": [8.72, 2.97, 9.6], "O37": [5.65, 6.41, 1.71], "O38": [9.74, 4.56, 5.03], "O44": [5.35, 4.6, 10.97], "O45": [5.19, 7.54, 4.11], "O46": [7.1, 8.14, 7.29], "O47": [10.34, 7.26, 5.25], "O48": [8.57, 5.54, 2.31], "O49": [8.35, 2.1, 1.68], "O52": [1.57, 3.39, 1.38], "O54": [4.85, 1.55, 8.53], "O55": [10.72, 4.8, 8.59], "O57": [1.55, 7.99, 4.58], "O58": [7.0, 11.62, 8.63], "O59": [1.89, 9.12, 7.2], "O65": [7.28, 6.61, 11.06], "O66": [0.89, 9.7, 2.77], "O67": [3.74, 1.03, 1.55], "O68": [6.48, 3.79, 4.57], "O69": [1.67, 0.78, 3.4], "O71": [8.42, 10.56, 6.67], "O72": [10.92, 6.97, 2.81], "O74": [7.92, 6.86, 4.56], "O75": [9.92, 10.95, 2.63], "Ta77": [4.51, 0.93, 6.9], "Ta78": [9.03, 4.04, 8.2], "Ta79": [5.85, 11.03, 4.28], "Ta80": [3.05, 0.36, -0.13], "Ta82": [7.06, 2.67, 3.19], "Ta83": [11.48, 10.96, 3.6], "Ta85": [5.82, 4.05, 6.44], "Ta86": [4.28, 5.64, 9.53], "Ta87": [8.78, 2.16, 11.45], "Ta88": [6.56, 5.21, 0.64], "Ta89": [9.91, 4.85, 1.06], "Ta90": [3.48, 1.35, 3.36], "Ta92": [0.92, 5.95, 8.84], "Ta93": [5.19, 8.19, 2.25], "Ta94": [10.21, 2.6, 5.22], "Ta95": [8.34, 9.97, 1.82], "Ta96": [1.33, 7.75, 2.71], "Ta97": [0.45, 8.14, 6.14], "Ta99": [2.84, 10.2, 8.3], "Ta100": [6.68, 10.1, 7.45], "Ta102": [3.04, 8.35, 11.57], "Ta104": [6.44, 7.45, 5.46], "Ta105": [9.61, 6.06, 3.97], "Co106": [4.63, 3.09, 9.74]}}, {"charge": "0", "unpaired_electrons": 1, "carriers": "some trapped elsewhere in the film", "lowest_of_the_charges_tried_at_fermi_levels": "above 4.68 eV", "formation_energy_in_r2scan_ev": 1.72, "correction_included_in_hse06_ev": 0.02, "bonds_of_the_added_Co": "O at 1.99, O at 2.01, O at 2.02, O at 2.08, Ta at 2.59 Å", "atoms_with_most_spin": [{"atom": "Co106", "spin": 2.13}, {"atom": "Ta91", "spin": -0.33, "from_the_added_atom_angstrom": 4.0, "bonds": "O at 1.88, O at 1.89, O at 1.96, O at 1.99, O at 2.10 Å"}, {"atom": "Ta100", "spin": -0.27, "from_the_added_atom_angstrom": 5.5, "bonds": "O at 1.97, O at 2.01, O at 2.05, O at 2.06, O at 2.07, O at 2.17, O at 2.22 Å"}, {"atom": "Ta86", "spin": -0.16, "from_the_added_atom_angstrom": 2.6, "bonds": "O at 1.83, O at 1.87, O at 1.94, O at 2.04, O at 2.06, Co at 2.59 Å"}], "other_minima": [{"uncorrected_energy_over_this_in_hse06_ev": 0.0, "unpaired_electrons": 3}], "unpaired_electrons_tried_in_either_method": [1, 3], "starts": {"HSE06": 4, "r²SCAN": 23}, "largest_force_ev_per_angstrom": 0.011, "relaxed_positions_of_atoms_that_moved_over_0.15_angstrom": {"O2": [5.74, 1.33, 3.39], "O3": [0.84, 6.58, 7.04], "O4": [2.8, 0.27, 7.24], "O5": [0.55, 7.49, 9.72], "O11": [4.66, 10.32, 7.73], "O12": [7.11, 8.65, 2.24], "O13": [11.33, 9.91, 5.18], "O14": [7.59, -0.61, 3.38], "O15": [6.18, 9.47, 5.52], "O16": [6.3, 3.75, 1.89], "O17": [3.94, 11.82, 4.77], "O19": [5.7, 5.93, 6.21], "O20": [3.07, 9.0, 9.76], "O21": [3.1, 3.13, 3.64], "O22": [10.91, 4.48, 2.66], "O23": [6.09, 11.8, 6.2], "O24": [4.91, 9.99, 3.11], "O25": [5.12, 4.3, 8.24], "O26": [0.52, 3.19, 4.54], "O27": [2.81, 5.77, 8.42], "O28": [10.44, 6.24, 0.07], "O34": [4.57, 2.66, 6.12], "O36": [8.77, 2.98, 9.61], "O37": [5.64, 6.42, 1.73], "O38": [9.7, 4.53, 5.0], "O42": [8.63, 2.2, 4.28], "O44": [5.34, 4.6, 11.0], "O45": [5.21, 7.54, 4.12], "O47": [10.38, 7.17, 5.28], "O48": [8.56, 5.54, 2.3], "O49": [8.38, 2.16, 1.73], "O52": [1.57, 3.4, 1.39], "O54": [4.97, 1.53, 8.55], "O55": [10.75, 4.81, 8.57], "O58": [7.29, 11.62, 8.66], "O59": [1.89, 9.17, 7.17], "O64": [9.6, 8.83, 1.01], "O65": [7.27, 6.61, 11.06], "O66": [0.88, 9.7, 2.76], "O67": [3.72, 1.03, 1.57], "O68": [6.49, 3.79, 4.59], "O69": [1.67, 0.76, 3.43], "O71": [8.43, 10.54, 6.61], "O72": [10.91, 7.0, 2.82], "O74": [7.95, 6.9, 4.56], "O75": [9.91, 10.98, 2.59], "Ta77": [4.53, 0.94, 6.93], "Ta78": [9.05, 4.04, 8.21], "Ta79": [5.86, 11.02, 4.32], "Ta80": [3.05, 0.36, -0.14], "Ta82": [7.06, 2.66, 3.2], "Ta83": [11.45, 10.96, 3.6], "Ta85": [5.85, 4.06, 6.46], "Ta86": [4.3, 5.63, 9.55], "Ta87": [8.72, 2.15, 11.46], "Ta88": [6.57, 5.22, 0.66], "Ta89": [9.9, 4.84, 1.05], "Ta90": [3.48, 1.34, 3.38], "Ta93": [5.19, 8.21, 2.27], "Ta94": [10.19, 2.58, 5.22], "Ta95": [8.31, 10.0, 1.79], "Ta96": [1.32, 7.77, 2.71], "Ta97": [0.46, 8.15, 6.14], "Ta99": [2.83, 10.23, 8.3], "Ta100": [6.69, 10.12, 7.52], "Ta102": [3.04, 8.37, 11.57], "Ta103": [0.09, 0.31, 10.11], "Ta104": [6.48, 7.47, 5.48], "Ta105": [9.61, 6.05, 3.96], "Co106": [4.66, 3.07, 9.76]}}]}